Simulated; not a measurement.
{"film": "amorphous Ga–Zn oxide (Ga:Zn = 5:1)", "defect": "one H in an oxygen vacancy", "series": "Single H atoms in oxygen vacancies in amorphous Ga–Zn oxide (Ga:Zn = 5:1), from site to site", "method": "Plane-wave PAW DFT in our DFT code, at the one k-point (¼, ¼, ¼) and at the film's own fixed lattice. r²SCAN found the structures, with the middle of a smooth cutoff at 330 eV in the searches and then at 540 eV. HSE06, DD-PBE0 and HISS are single points at those structures, at 510 eV. DD-PBE0 has 1/ε∞ = 0.309 of exact exchange, by the film's calculated ε∞, and HISS is a double range-separated hybrid. An even number of electrons was relaxed without spin, and then tested for a lower magnetic state in r²SCAN, but in the hybrids only at saddles with a narrow gap. \"HSE06, relaxed\" is no single point, but has each structure converged again in HSE06. At each charge DFT relaxed starting structures about the site, and for a full shell that stayed there a learned potential proposed more. The lowest form at the site was taken, which needn't be the lowest in the cell. Where hops were searched, it then settled, step by step, into any lower minimum that it reaches with its electrons kept, either over less than 0.2 eV or, if that minimum is no hop away, by a way no higher than its lowest hop. Values are for the settled form unless they say otherwise. Only forms with the H on metal were searched, and a hydroxyl beside trapped electrons may lie lower. Further electrons count as the defect's if a metal within 4.2 Å of the H has a good share of them, so their trap may be a new bond beside it. Some starts at −1 moved metals or an O by 1 to 3 Å to make room for one, and how fast such a form arises is unknown. The learned potential followed up only the first round of those starts, and only where that gave a new or lower form. A formation energy has the Fermi level at the conduction edge, counts O from ½O₂ and H from ½H₂ at rest, and has Kumagai and Oba's correction for a charge's images. A level (q/q′) is the Fermi level at which those charges tie. Levels are counted from the same method's conduction edge in the perfect cell, with its atoms at rest, so a negative one is in the gap and a positive one in the band. That edge is at Γ, from a 2×2×2 mesh. Electrons that spread over more than a quarter of the atoms are the band's, and give no value. Atoms' shares and charges, lengths and harmonic wavenumbers are r²SCAN's. A free energy adds the ideal gas and three modes for each atom that comes or goes, and no other change in the film's vibrations or edges. To see whether the glass itself had relaxed, each full shell's form was undone, with any missing O put back in the best of up to 25 holes. A form one hop away wasn't, and may include such a gain. It's the end of one of the lowest few hops, and others may end lower. In, Ga and Zn count as bonded to O within 2.65, 2.35 and 2.5 Å, and to H within 2.45, 2.2 and 2.25. A bond to O is broken or made if it passes that by 0.15 Å on both sides. Coordinates are in Å from the O, the vacant site, the H or the middle of two H.", "film's_making": "The film is modelled by 8 cubic, periodic and stoichiometric cells of 174 atoms, with no surface and no hydrogen of their own. A learned potential cooled each from a melt, at 10 K/ps from 1,900 to 700 K, at no pressure. r²SCAN relaxed the cells to zero pressure, though a cube keeps a shear stress of about 1 GPa, and aged them: it put a vacancy (neutral, and +2) or a proton at each O, or a hydride beside each metal atom, relaxed, undid that and relaxed again, and kept any form that was over 0.04 eV lower with no O–O or metal–metal bond. A wider search can still find lower ones. A sputtered or ALD film isn't made so, and its structure may differ.", "known_errors": "At 34 sites r²SCAN's search was repeated with twice the effort and another seed. Of their 60 forms, 49 kept their energy within 0.05 eV. Seven came out lower, by up to 0.4 eV (about 30% of r²SCAN's gap), and four higher, by up to 0.75. Forms in five compositions were relaxed again in cells eight times as large, in r²SCAN at the lower cutoff and with no new search. Some bare vacancies then gave their electrons to the band, and fell by 0.4 to 1.5 eV (30% of r²SCAN's gap or more), so the small cell can hold forms that a film wouldn't. They were all three neutral ones whose filled level lay within 0.3 eV of the conduction edge, three of 13 from there to 0.7, and seven of nine at +1 within 0.6, but none of 13 deeper forms. With electrons kept at the defect, 39 levels moved by 0.05 eV (root mean square; 4% of that gap), and 81 formation energies by 0.06, but 20 others, in which more than five atoms move over 0.5 Å, by 0.18 (15%). At the same structures, 16 r²SCAN levels differed in VASP by 0.04 eV, and 40 formation energies by 0.07 (root mean squares; 3 and 5% of the gap). From each method's conduction edge, 29 levels lay on average 0.57 eV higher in r²SCAN than in the RPA with G₀W₀'s edge, and 0.40 higher in HSE06 (19 and 14% of G₀W₀'s gap). DD-PBE0's and HISS's differed from the RPA's by 2 and 5% of it (root mean squares), though their gaps are 17% wider. Those tests were made before starts that rearrange the film were added at −1. With about twice the starts, that form's energy then stayed within 0.05 eV at 11 of 16 sites, fell at two, by up to 0.7 eV (about half of r²SCAN's gap), and rose at three, by up to 0.5. In cells eight times as large, 20 forms with two electrons trapped beside one H were relaxed again too. Five of the nine whose filled level lay over r²SCAN's conduction edge or within 0.3 eV of it gave them to the band, but none of 11 deeper ones. With their electrons kept, their levels moved by 0.05 eV (root mean square; 3% of r²SCAN's gap). ", "lab_check": "We found no measured thermodynamic level or formation energy of this defect in an amorphous film, so those and their trends with composition are unchecked. In crystalline ZnO, r²SCAN makes H on an O site a shallow donor, as is observed. Five of hydrogen's harmonic wavenumbers in crystalline ZnO and In₂O₃ were 5.3% from measured ones in r²SCAN (root mean square, with the stretches' anharmonicity taken out), which just misses our bar of 5%. This defect's two were 8% low and 5% high. HSE06's gap of amorphous InGaZnO₄ is 21% under measured ones, and DD-PBE0's and HISS's are 8 to 9% over.", "cell": {"atoms": "Ga60 Zn12 O102", "side_Å": 12.77, "film's_density_g/cm³": 5.2}, "site": "cell 1, site 136 (Ga3), an O that was chosen at random, apart from its cell's others", "that_O_in_the_perfect_film": {"its_metals_(and_how_many_O_each_has)": "Ga at 1.83 Å (4 O), Ga at 1.86 Å (4 O), Ga at 1.93 Å (5 O)", "Bader_charge_e": -1.3, "electron's_potential_energy_over_the_mean_at_O_eV": -0.29, "atoms_within_3.5_Å_xyz": "O 0.00 0.00 0.00; Ga -1.16 1.40 0.20; Ga 1.69 0.25 -0.74; Ga -0.45 -1.74 0.70; O 1.21 -1.84 1.67; O -0.35 2.15 1.75; O 0.24 -2.68 -0.77; O 2.61 0.77 0.89; O -2.37 -1.68 -0.19; O 0.16 0.28 -2.89; O -1.75 -0.53 2.38; O 1.90 1.79 -1.79; O -2.94 1.07 0.57; O -1.40 2.67 -1.03; Ga 1.64 1.92 2.01; O 2.95 -0.80 -1.50; Zn -1.37 -2.53 -1.83; Ga -0.87 0.95 3.20; O 0.99 0.61 3.28"}, "cell's_gap_eV": {"r²SCAN": 2.16, "HSE06": 3.38, "DD-PBE0": 4.69, "HISS": 4.34, "HSE06, relaxed": 3.43}, "calculated_static_permittivity_in_the_correction": 11.0, "charges": [{"charge": "+1", "starting_structures": "29", "hydrogen_is": "H on metal", "hydrogen": [{"nearest_O_Å": 2.418, "its_metals": "Ga at 1.58 Å (3 O), Ga at 2.06 Å (5 O)", "Bader_charge_e": -0.45}], "from_the_chosen_site_Å": 0.47, "film's_change": {"furthest_move": "Zn by 1.27 Å", "move_over_0.5_Å": "1 Zn, 1 Ga and 2 O", "bonds_broken": "2 Ga–O and 2 Zn–O", "bonds_made": "5 Ga–O and 1 Zn–O"}, "atoms_within_3.5_Å_xyz": "H 0.00 0.00 0.00; Ga 1.51 0.13 -0.42; Ga -1.78 0.65 -0.81; Ga -0.81 -2.03 0.88; O -2.06 -1.23 -0.30; O -0.50 0.34 -2.55; O 2.36 0.59 1.16; O -0.53 1.87 1.93; O 0.81 -1.95 1.79; O 1.66 1.61 -1.60; O -1.38 2.47 -0.69; O 0.02 -2.95 -0.54; O 2.59 -0.98 -1.35; Ga 1.30 1.72 2.26; O -2.16 -0.70 2.45; O -3.25 0.94 0.45", "H's_wavenumbers_cm⁻¹": [1826, 812, 670], "formation_energy_eV": {"r²SCAN": 4.43, "HSE06": 4.57, "DD-PBE0": 5.21, "HISS": 5.3, "HSE06, relaxed": 4.58}, "of_which_the_images'_correction_in_r²SCAN_eV": 0.12, "a_lower_form_one_hop_away": {"hop": "from H on metal to a hydroxyl", "barrier_in_r²SCAN_eV": 1.34, "formation_energy_eV": {"r²SCAN": 4.04, "HSE06": 4.11, "DD-PBE0": 4.76, "HISS": 4.9, "HSE06, relaxed": 4.13}}, "to_add_for_a_free_energy_eV": {"for its O, against 0.2 bar of O₂": {"100 °C": -0.4}, "for its H, against 0.05 bar of H₂": {"100 °C": 0.32}, "note": "Those two gases can't be in equilibrium together. In H₂, water sets a far lower potential for O, which wasn't calculated."}}, {"charge": "0", "starting_structures": "11, of which 7 gave electrons to the conduction band", "hydrogen_is": "H on metal", "hydrogen": [{"nearest_O_Å": 2.576, "its_metals": "Ga at 1.59 Å (3 O), Ga at 1.90 Å (5 O)", "Bader_charge_e": -0.45}], "trapped_electrons": {"of_the_highest_filled_level": "Ga with 3 O has 34% (and gains 0.52 e)"}, "from_the_chosen_site_Å": 0.44, "film's_change": {"furthest_move": "O by 0.23 Å"}, "trapped_electrons'_Kohn–Sham_level_eV": {"r²SCAN": 0.17, "HSE06": -0.25, "DD-PBE0": -1.33, "HISS": -0.77, "HSE06, relaxed": -0.44}, "formation_energy_eV": {"r²SCAN": 5.32, "HSE06": 5.29, "DD-PBE0": 5.4, "HISS": 5.69, "HSE06, relaxed": 5.28}}, {"charge": "−1", "starting_structures": "72, of which 17 gave electrons to the conduction band, 3 trapped their charge elsewhere in the film and 4 went to another place or bonding", "hydrogen_is": "H on metal", "hydrogen": [{"nearest_O_Å": 2.168, "its_metals": "Ga at 1.52 Å (3 O), Ga at 1.90 Å (3 O)", "Bader_charge_e": -0.43}], "trapped_electrons": {"of_the_highest_filled_level": "Ga with 3 O has 21% (and gains 0.73 e), Ga with 3 O has 14% (and gains 0.52 e)", "closest_of_those_metals": "Ga–Ga at 2.48 Å, against 3.22 in the perfect film"}, "from_the_chosen_site_Å": 1.15, "film's_change": {"furthest_move": "Ga by 0.70 Å", "move_over_0.5_Å": "2 Ga and 1 O", "bonds_broken": "3 Ga–O", "bonds_made": "2 Ga–O"}, "atoms_within_3.5_Å_xyz": "H 0.00 0.00 0.00; Ga 0.28 -1.49 -0.10; Ga -0.27 1.66 -0.90; O -1.36 -0.07 1.69; O 0.29 2.44 0.81; O 1.94 -1.53 0.79; O -2.14 1.41 -0.43; Ga -0.28 1.32 2.31; O -2.01 -1.33 -1.15; Ga -2.73 -0.21 0.33; Ga 1.75 0.77 -2.04; O 0.77 -2.11 -1.76; O -0.82 -2.72 0.78; O 1.58 0.97 2.41; Ga 2.25 2.29 1.10; Ga 2.17 -0.78 2.53; O 3.22 1.20 0.02", "H's_wavenumbers_cm⁻¹": [2126, 908, 644], "trapped_electrons'_Kohn–Sham_level_eV": {"r²SCAN": -0.94, "HSE06": -1.69, "DD-PBE0": -2.85, "HISS": -2.36, "HSE06, relaxed": -1.75}, "formation_energy_eV": {"r²SCAN": 5.2, "HSE06": 4.79, "DD-PBE0": 4.35, "HISS": 4.75, "HSE06, relaxed": 4.77}, "of_which_the_images'_correction_in_r²SCAN_eV": 0.11, "to_add_for_a_free_energy_eV": {"for its O, against 0.2 bar of O₂": {"100 °C": -0.4}, "for its H, against 0.05 bar of H₂": {"100 °C": 0.34}, "note": "Those two gases can't be in equilibrium together. In H₂, water sets a far lower potential for O, which wasn't calculated."}}], "level_(+1/−1)_from_the_conduction_edge_eV": {"r²SCAN": 0.39, "HSE06": 0.11, "DD-PBE0": -0.43, "HISS": -0.27, "HSE06, relaxed": 0.09}, "that_level_with_the_lower_forms_one_hop_away_eV": {"r²SCAN": 0.58, "HSE06": 0.34, "DD-PBE0": -0.2, "HISS": -0.07, "HSE06, relaxed": 0.32}, "stable_charge_at_the_conduction_edge,_before_any_hop": {"r²SCAN": "+1", "HSE06": "+1", "DD-PBE0": "−1", "HISS": "−1", "HSE06, relaxed": "+1"}, "those_methods_agree_on_it": false, "formation_energy_of_this_site's_vacancy_with_no_H,_before_any_settling_elsewhere,_by_charge_eV": {"+2": {"r²SCAN": 5.91, "HSE06": 6.26, "DD-PBE0": 7.45, "HISS": 7.46, "HSE06, relaxed": 6.3}, "0": {"r²SCAN": 4.19, "HSE06": 4.04, "DD-PBE0": 4.21, "HISS": 4.58, "HSE06, relaxed": 4.04}}, "energy_of_filling_it_from_H₂,_for_each_H,_with_electrons_at_the_conduction_edge_eV": {"from charge 0 to +1": {"r²SCAN": 0.24, "HSE06": 0.52, "DD-PBE0": 0.99, "HISS": 0.72, "HSE06, relaxed": 0.54}, "from charge +2 to +1": {"r²SCAN": -1.49, "HSE06": -1.69, "DD-PBE0": -2.24, "HISS": -2.16, "HSE06, relaxed": -1.72}}, "notes": ["At charge +1, the film doesn't go back once the defect is undone, but in r²SCAN stays 0.12 eV over where it began.", "At charge 0, in r²SCAN, HSE06 and relaxed HSE06, the highest filled level lies over the conduction edge or within 0.6 eV of it, so in a larger cell the band may take its electrons.", "At charge −1, a start whose charge was trapped further off, and so doesn't count as this defect's, lay 0.5 eV lower in the search.", "At charge −1, a start in which the vacancy or its H went to another place or bonding lay 0.3 eV lower in the search."], "note_on_the_runs": "A run of rough relaxations has up to four, with the time of all and the steps of the longest.", "run_times": ["rough r²SCAN relaxations of a search, in our DFT code, 49 runs (174 atoms): 63 to 1,784 s each on 4 vCPUs (AMD EPYC, AMD EPYC 9755, Intel Xeon).", "relaxations with a learned potential, and not DFT, 3 runs (174 atoms): 8 to 10 s each on one shared H100.", "r²SCAN relaxation and single point, in our DFT code, 5 runs (174 atoms): 302 to 388 s each on 8 vCPUs (AMD EPYC 9755, Intel Xeon).", "single points in HSE06, DD-PBE0, HISS, with the search for lower states, in our DFT code, 4 runs (174 atoms): 39 to 113 s each on one H100.", "HSE06 relaxation and single point, in our DFT code, 4 runs (174 atoms): 22 to 42 s each on one H100.", "r²SCAN force constants by finite differences, in our DFT code, 3 runs (174 atoms): 251 to 401 s each on 8 vCPUs (AMD EPYC 9755, Intel Xeon).", "the molecule O₂ in each method, in our DFT code (2 atoms): 44 s on one H200.", "the molecule H₂ in each method, in our DFT code (2 atoms): 41 s on one H200.", "single points in r²SCAN, HSE06, DD-PBE0, HISS, with the search for lower states, in our DFT code (174 atoms): 123 s on one H100.", "single points in HSE06, with the search for lower states, in our DFT code (174 atoms): 44 s on one H100."]}